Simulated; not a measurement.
{"material": "amorphous SiO₂/largely crystalline HfO₂ with an oxide layer of 50% La and 50% Sr", "family": "dipole layers between amorphous silica and largely crystalline hafnia", "design": {"dopant": "La", "codopant": "Sr", "share": 50}, "added_cations_1e14_per_cm2": {"La": 3.63, "Sr": 3.63}, "method": "Learned potentials made this structure. NEP89 quenched the two films, and PET-MAD relaxed them, and then, with every mass set to 25 u, melted the middle of the stack at 5000 K, held it at 3200 K for 4.5 ps, cooled it to 1400 K in 9 ps and then to 100 K, and relaxed it. r²SCAN at 500 eV (PAW, Γ point, dipole correction) then relaxed it for up to 12 steps, towards 0.12 eV/Å. Atoms tagged 0 stayed where the potentials put them, and those tagged 2 moved as one body. The undoped stacks' and crystalline oxides' values were calculated beforehand in the DFT code, with the same PAW files. A threshold shift is the vacuum step of a blank, which is the same stack with a layer of HfO₂, less this stack's.", "check_against_measurements": "This method missed its check: for six elements, differences between mean shifts were 0.32 V off, where 0.25 was allowed and predicting no change gives 0.44. That supports a large change's direction, and not its size. The other quantities are unchecked. Measured with Sr alone, in other stacks: the most negative of five caps of unknown dose (Kirsch et al., Applied Physics Letters, 2008), whose shifts were 0.25 to 0.6 V in size (Sivasubramani et al., VLSI Symposium 2007).", "limits": "There is no silicon channel, gate metal or fixed charge, and the layer was put at the interface by hand. The potentials have no explicit long-range electrostatics. PET-MAD's energies favour large dipoles more than r²SCAN's do, so it probably exaggerates differences between layers. The slab's free faces can set its gap. The melt's height is fixed by an assumed volume for each oxide, which the added thickness mostly repeats.", "note": "This is one small glass. Its step scatters from glass to glass by 0.6 to 1.2 V, depending on the layer, so only the mean of many is a prediction. A state's shares are as the DFT code divides it among the atoms, and another division would give other shares.", "zero_of_the_shifts": "The blank only adds HfO₂ to HfO₂, which should shift nothing, yet its vacuum step lies 0.26 ± 0.05 V from that of the stack with no layer, for an unknown cause. So the zero of these shifts is unsure by about that much, and those from the blank were mostly more negative than the measured ones.", "threshold_shift_of_all_cells_V": {"mean": -0.976, "standard_error": 0.083, "cells": 127, "mean_from_the_stack_with_no_layer": -0.716}, "r2SCAN": {"vacuum_step_hafnia_less_silica_eV": -0.047, "slab_gap_eV": 3.727, "highest_filled_state_shares": {"O": 0.94, "Si": 0.0, "Hf": 0.04, "La": 0.01, "Sr": 0.0}, "lowest_empty_state_shares": {"O": 0.45, "Si": 0.05, "Hf": 0.12, "La": 0.31, "Sr": 0.06}, "threshold_shift_V": -1.807, "largest_force_left_eV_per_angstrom": 0.088, "dopants": {"La": {"effective_coordination_number": 4.82, "oxygen_bond_angstrom": 2.41, "share_of_its_oxygens_on_Si": 0.29, "share_of_its_oxygens_on_Hf": 0.71}, "Sr": {"effective_coordination_number": 5.83, "oxygen_bond_angstrom": 2.552, "share_of_its_oxygens_on_Si": 0.2, "share_of_its_oxygens_on_Hf": 0.84}}, "Si_O_Si_bridges": 44, "oxygens_on_one_Si": 9, "O_O_bonds": 0}, "structure_from_the_learned_potentials": {"cell_angstrom": [10.5, 10.5, 29.0], "elements": "O O O O O O O O O O Si O O Si O Si O Si Si Si O O Si O Si Si O O O O O O O O O Si Si Si Si O O O O Si Si Si Si O O O O O O Si O Si Si Si O Si Si O O O Si O O O O O O O Hf O O Hf O O O Hf Hf O Hf O Hf Hf Hf Hf O Hf O O Hf O O O Hf Hf Hf O O O O O O O O O O O O Hf Hf O Hf Hf O O O Hf O O Hf O O O O O Hf O O O O O O Hf O O Hf O O O O Hf La Sr O O O O O La Sr O Sr La La Sr O O O O", "tags": "000000101001100110010111001110000001011111110011010100101011101010111111111211222211112211212122112222211112221211221211111121212122122122112222111111111111111111", "positions_angstrom": [[5.554, 1.892, 6.07], [6.562, 4.452, 5.562], [10.26, 9.547, 7.508], [0.335, 1.472, 8.626], [4.855, 10.169, 7.435], [3.696, 0.195, 5.094], [9.325, 3.893, 11.582], [0.95, 10.071, 5.181], [1.116, 9.389, 12.85], [6.982, 8.707, 7.536], [5.445, 3.518, 6.365], [4.562, 7.372, 15.127], [4.498, 0.62, 11.134], [2.313, 3.588, 5.998], [0.058, 5.784, 7.773], [3.497, 7.317, 9.489], [2.732, 5.091, 12.522], [0.138, 5.9, 6.159], [1.889, 1.726, 8.23], [6.868, 9.46, 13.199], [4.656, 7.613, 8.34], [1.943, 7.162, 9.017], [0.942, 9.442, 14.572], [7.9, 3.602, 9.406], [2.177, 0.62, 5.554], [10.296, 10.442, 8.836], [6.734, 3.896, 11.856], [1.937, 1.127, 11.715], [7.781, 1.67, 11.263], [8.821, 9.131, 5.477], [3.919, 3.954, 5.907], [5.776, 3.847, 7.954], [0.394, 7.495, 5.809], [2.238, 0.575, 7.163], [6.264, 9.827, 5.294], [4.861, 9.581, 11.011], [7.304, 8.705, 5.922], [3.286, 1.695, 10.998], [0.764, 5.999, 9.218], [0.116, 5.873, 12.823], [8.814, 10.472, 9.516], [6.412, 5.651, 10.001], [3.621, 8.543, 10.635], [2.881, 4.755, 10.919], [7.601, 5.665, 6.005], [6.919, 4.729, 8.758], [8.521, 0.236, 11.078], [5.381, 9.048, 12.471], [7.612, 5.646, 7.627], [3.802, 5.962, 10.323], [9.173, 5.46, 5.558], [9.908, 0.56, 11.891], [2.057, 3.175, 7.546], [10.387, 9.056, 5.965], [0.747, 9.822, 10.079], [5.102, 0.3, 5.951], [6.586, 5.554, 11.65], [5.566, 8.991, 8.3], [1.557, 4.761, 9.97], [0.886, 10.409, 11.611], [7.946, 3.246, 10.972], [7.103, 7.134, 5.468], [5.523, 6.139, 12.658], [1.957, 2.213, 5.132], [9.593, 5.599, 11.685], [1.336, 4.87, 5.648], [5.918, 9.419, 9.811], [8.074, 6.146, 11.978], [3.57, 3.305, 10.91], [10.029, 6.253, 10.234], [2.902, 1.478, 9.419], [7.822, 9.519, 11.851], [2.946, 3.585, 13.902], [2.689, 1.585, 17.452], [7.744, 6.599, 19.544], [1.287, 7.254, 22.374], [8.419, 6.334, 16.29], [9.293, 8.2, 17.956], [8.287, 5.888, 23.849], [10.037, 4.589, 23.478], [4.789, 2.005, 22.376], [4.789, 5.885, 23.846], [9.269, 6.094, 18.161], [8.202, 2.082, 20.261], [4.255, 3.168, 16.934], [8.452, 8.785, 16.248], [6.535, 9.837, 23.476], [6.54, 4.592, 23.476], [7.334, 2.856, 15.167], [6.474, 0.826, 19.669], [6.536, 8.365, 22.084], [8.477, 3.999, 18.221], [1.286, 2.003, 22.378], [0.028, 4.912, 19.482], [1.286, 8.694, 23.899], [8.285, 0.636, 23.853], [6.539, 8.176, 19.186], [9.886, 3.071, 19.571], [10.035, 9.839, 23.476], [3.038, 3.114, 22.092], [10.037, 3.115, 22.09], [8.284, 8.694, 23.896], [4.79, 3.445, 23.903], [1.522, 7.601, 20.219], [10.228, 1.886, 17.963], [3.972, 2.117, 13.114], [5.047, 9.872, 19.098], [4.784, 0.636, 23.848], [10.037, 8.364, 22.086], [3.037, 8.366, 22.086], [5.422, 4.76, 17.327], [8.286, 7.253, 22.371], [2.908, 1.681, 19.467], [2.392, 8.832, 14.947], [4.786, 7.253, 22.372], [3.038, 4.589, 23.478], [2.154, 10.302, 19.375], [1.288, 5.884, 23.847], [6.507, 2.014, 18.054], [8.246, 2.284, 16.91], [1.199, 2.29, 20.261], [2.499, 3.752, 16.009], [1.057, 2.153, 16.202], [3.252, 7.875, 18.03], [8.288, 3.446, 23.903], [7.678, 9.702, 19.706], [10.034, 5.836, 21.891], [8.376, 0.269, 16.466], [8.287, 2.002, 22.378], [4.813, 1.882, 20.284], [1.286, 3.443, 23.906], [3.029, 0.587, 21.892], [7.27, 8.51, 14.404], [3.037, 5.838, 21.892], [10.033, 0.587, 21.893], [3.205, 8.698, 19.807], [4.786, 8.693, 23.9], [6.534, 0.587, 21.892], [5.667, 2.048, 14.315], [4.875, 7.425, 20.228], [1.284, 0.634, 23.85], [6.539, 5.837, 21.889], [6.54, 3.116, 22.089], [3.035, 9.84, 23.477], [3.536, 7.409, 13.256], [6.313, 4.406, 19.625], [4.799, 1.361, 15.883], [9.848, 3.173, 15.842], [3.473, 3.614, 18.784], [1.203, 2.784, 14.107], [6.495, 8.273, 17.184], [4.239, 9.261, 16.537], [10.428, 5.676, 15.127], [6.732, 0.497, 13.639], [10.24, 9.674, 19.67], [2.168, 5.695, 18.835], [6.244, 5.874, 15.514], [9.398, 2.209, 13.693], [0.747, 0.452, 15.157], [0.6, 6.105, 17.318], [10.16, 8.567, 15.038], [4.774, 3.9, 14.872]]}, "structure_after_r2SCAN": {"cell_angstrom": [10.5, 10.5, 29.0], "elements": "O O O O O O O O O O Si O O Si O Si O Si Si Si O O Si O Si Si O O O O O O O O O Si Si Si Si O O O O Si Si Si Si O O O O O O Si O Si Si Si O Si Si O O O Si O O O O O O O Hf O O Hf O O O Hf Hf O Hf O Hf Hf Hf Hf O Hf O O Hf O O O Hf Hf Hf O O O O O O O O O O O O Hf Hf O Hf Hf O O O Hf O O Hf O O O O O Hf O O O O O O Hf O O Hf O O O O Hf La Sr O O O O O La Sr O Sr La La Sr O O O O", "tags": "000000101001100110010111001110000001011111110011010100101011101010111111111211222211112211212122112222211112221211221211111121212122122122112222111111111111111111", "positions_angstrom": [[5.554, 1.892, 6.07], [6.562, 4.452, 5.562], [10.26, 9.547, 7.508], [0.335, 1.472, 8.626], [4.855, 10.169, 7.435], [3.696, 0.195, 5.094], [9.355, 4.05, 11.566], [0.95, 10.071, 5.181], [1.126, 9.361, 12.765], [6.982, 8.707, 7.536], [5.445, 3.518, 6.365], [4.475, 7.515, 14.968], [4.602, 0.734, 10.992], [2.313, 3.588, 5.998], [0.058, 5.784, 7.773], [3.45, 7.42, 9.458], [2.646, 5.18, 12.473], [0.138, 5.9, 6.159], [1.889, 1.726, 8.23], [6.818, 9.528, 13.11], [4.656, 7.613, 8.34], [1.906, 7.26, 8.96], [0.865, 9.516, 14.47], [7.924, 3.636, 9.404], [2.177, 0.62, 5.554], [10.296, 10.442, 8.836], [6.756, 3.942, 11.859], [2.0, 1.079, 11.694], [7.884, 1.755, 11.272], [8.821, 9.131, 5.477], [3.919, 3.954, 5.907], [5.776, 3.847, 7.954], [0.394, 7.495, 5.809], [2.238, 0.575, 7.163], [6.264, 9.827, 5.294], [4.85, 9.677, 10.94], [7.304, 8.705, 5.922], [3.348, 1.803, 11.061], [0.725, 6.106, 9.202], [0.112, 6.15, 12.712], [8.802, 10.509, 9.478], [6.366, 5.647, 9.979], [3.571, 8.688, 10.55], [2.834, 4.859, 10.873], [7.601, 5.665, 6.005], [6.919, 4.729, 8.758], [8.541, 0.283, 11.04], [5.324, 9.133, 12.41], [7.612, 5.646, 7.627], [3.739, 6.101, 10.339], [9.173, 5.46, 5.558], [9.952, 0.557, 11.821], [2.057, 3.175, 7.546], [10.387, 9.056, 5.965], [0.757, 9.794, 10.028], [5.102, 0.3, 5.951], [6.547, 5.599, 11.628], [5.566, 8.991, 8.3], [1.493, 4.88, 9.961], [0.927, 10.406, 11.542], [8.002, 3.335, 10.981], [7.103, 7.134, 5.468], [5.466, 6.178, 12.618], [1.957, 2.213, 5.132], [9.565, 5.769, 11.626], [1.336, 4.87, 5.648], [5.943, 9.411, 9.796], [8.023, 6.237, 11.937], [3.53, 3.435, 10.767], [9.96, 6.41, 10.16], [2.877, 1.53, 9.448], [7.805, 9.579, 11.793], [2.89, 3.658, 13.779], [2.669, 1.652, 17.235], [7.715, 6.837, 19.416], [1.159, 7.432, 22.125], [8.343, 6.48, 16.159], [9.277, 8.359, 17.78], [8.158, 6.066, 23.601], [9.909, 4.767, 23.23], [4.661, 2.183, 22.128], [4.661, 6.063, 23.597], [9.236, 6.272, 18.008], [8.065, 2.273, 19.998], [4.284, 3.255, 16.766], [8.379, 8.918, 16.115], [6.407, 10.015, 23.227], [6.411, 4.77, 23.228], [7.301, 2.96, 14.985], [6.361, 1.017, 19.435], [6.407, 8.543, 21.835], [8.405, 4.176, 18.037], [1.158, 2.181, 22.129], [0.001, 5.064, 19.265], [1.157, 8.872, 23.65], [8.157, 0.814, 23.604], [6.439, 8.362, 19.034], [9.806, 3.252, 19.393], [9.907, 10.017, 23.228], [2.91, 3.292, 21.844], [9.909, 3.293, 21.842], [8.156, 8.872, 23.647], [4.662, 3.623, 23.654], [1.402, 7.756, 19.968], [10.153, 2.045, 17.79], [3.935, 2.218, 12.822], [4.948, 10.04, 18.876], [4.655, 0.814, 23.6], [9.909, 8.542, 21.838], [2.909, 8.544, 21.838], [5.318, 4.925, 17.142], [8.158, 7.431, 22.123], [2.812, 1.818, 19.269], [2.3, 8.926, 14.9], [4.658, 7.431, 22.123], [2.91, 4.767, 23.23], [2.049, 10.451, 19.133], [1.159, 6.062, 23.598], [6.328, 2.228, 17.791], [8.187, 2.445, 16.751], [1.093, 2.428, 20.027], [2.461, 3.837, 15.838], [1.023, 2.255, 16.054], [3.162, 8.017, 17.829], [8.159, 3.624, 23.654], [7.578, 9.916, 19.465], [9.906, 6.014, 21.642], [8.307, 0.423, 16.312], [8.159, 2.18, 22.13], [4.71, 2.054, 20.049], [1.158, 3.621, 23.657], [2.901, 0.765, 21.643], [7.199, 8.563, 14.305], [2.909, 6.016, 21.644], [9.904, 0.765, 21.644], [3.069, 8.848, 19.595], [4.658, 8.871, 23.651], [6.406, 0.765, 21.644], [5.67, 2.181, 14.088], [4.756, 7.582, 19.997], [1.156, 0.812, 23.602], [6.41, 6.015, 21.64], [6.411, 3.294, 21.84], [2.907, 10.018, 23.228], [3.379, 7.531, 13.156], [6.256, 4.612, 19.433], [4.759, 1.455, 15.602], [9.804, 3.284, 15.664], [3.356, 3.722, 18.54], [1.171, 2.829, 13.952], [6.43, 8.412, 17.035], [4.18, 9.44, 16.38], [10.316, 5.72, 14.97], [6.718, 0.572, 13.539], [10.134, 9.896, 19.436], [2.144, 5.854, 18.568], [6.173, 6.056, 15.323], [9.361, 2.138, 13.628], [0.657, 0.546, 15.004], [0.53, 6.259, 17.089], [10.053, 8.681, 14.89], [4.734, 3.969, 14.693]]}, "run_times": ["melt and quench of 2 cells with the learned potential PET-MAD, 64 runs (162 atoms): 2,197 to 5,242 s each on 4 vCPUs (AMD EPYC, Intel Xeon).", "r²SCAN relaxation, 128 runs (162 atoms): 117 to 1,333 s each on 16 vCPUs (AMD EPYC, Intel Xeon).", "HSE06 single point, 4 runs (162 atoms): 443 to 691 s each on 16 vCPUs (AMD EPYC)."]}